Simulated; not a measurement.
{"formula": "Tl2PuBr2Cl4", "space_group": "C2/m", "property": "refractive index and optical absorption", "method": {"name": "r²SCAN+rVV10 by independent particles, moved to HSE06's gap, without excitons, local fields, phonons or spin–orbit coupling", "program": "dft", "known_error": "We have no test on magnets, and in our tests on 54 other crystals with direct gaps over 1.2 eV, it missed the refractive index measured below the gap by 3% on average."}, "notes": ["In a magnet one shift for all transitions is crude, and those within an ion's own shell, which colour many such crystals, are missing. With Tl and Pu, spin–orbit coupling could lower the edge by anything from almost nothing to about 1.2 eV, and no value from this spectrum is corrected for that. If p, d or f levels of Tl and Pu form a band edge, spin–orbit coupling mixes them, which can brighten a weak or forbidden transition, though not one that parity forbids, and can shrink the spread between polarisations. r²SCAN+rVV10 misplaces the f levels of Pu, so the transitions from or to them are unreliable.", "Spin–orbit coupling, which is left out, splits a partly filled f shell, and may change the gap and this spectrum markedly.", "The onsets share the error of HSE06's gap. We have no test on such magnets, and in our tests on four magnetic dioxides of actinides HSE06 missed the measured gap by 0.3 eV on average.", "Coordinates of k are in the reciprocal axes of the conventional cell.", "The remaining notes are on the crystal's structure and ground state.", "A partly filled 5f shell has several states in r²SCAN, and a calculation can end in one that is up to 0.1 eV per atom above the lowest, with another gap and another ranking of the magnetic orders.", "r²SCAN puts the filled 5f levels of plutonium too high and the empty ones too low, so the real gap may be much wider than r²SCAN's, as it was by 1.5 to 2 eV in our tests of three dioxides.", "r²SCAN+rVV10 can choose the wrong magnetic order, or give one to a crystal that really has none."], "caution": "The crystal's structure or ground state is in some doubt; see the notes after the results.", "structure": {"cell": {"a": 13.249, "b": 7.069, "c": 7.339, "beta": 126.68}, "sites": [["Tl", "4i", 0.2353, 0, 0.7668], ["Pu", "2a", 0, 0, 0], ["Br", "4i", 0.2565, 0, 0.3311], ["Cl", "8j", 0.0386, 0.2504, 0.7901]], "relaxed_in": "r²SCAN+rVV10", "starting_structure": "a calculated one from the Alexandria database"}, "values": {"refractive_index_at_long_wavelengths": 2.01, "electronic_permittivity": 4.04, "refractive_index_at_589_nm": 2.11, "refractive_index_at_589_nm_by_polarisation": {"along b": 2.06, "perpendicular to the ab plane": 2.08, "along a": 2.18}, "birefringence_at_long_wavelengths": 0.069, "birefringence_at_589_nm": 0.121, "abbe_number": null, "onset_of_direct_absorption_at_1_per_μm_eV": 2.25, "onset_above_band_gap_eV": 0.1, "onset_of_direct_absorption_at_10_per_μm_eV": 4.24, "direct_absorption_at_589_nm_per_μm": 0, "efficiency_of_an_ideal_solar_cell_0.5_μm_thick_by_direct_absorption_percent": 12.3}, "ground_state": {"method": "r²SCAN+rVV10", "program": "dft", "energy_above_hull_meV_per_atom": 16, "magnetic_order": "ferromagnetic", "kind_of_order_is_decided_in_this_method": false}, "notes_on_the_results": {"notes": ["Every transition is moved up by 1.11 eV, which makes the least direct gap 2.25 eV, as in HSE06. The band gap in HSE06 is 2.15 eV, and without phonons nothing is absorbed between the two.", "The transition across r²SCAN+rVV10's least direct gap, at a point near k = (0.48, 0.03, −0.23), is weak: its Kane energy 2|p|²/m is 0.02 eV, as a mean over polarisations. No transition at that point up to 3.0 eV higher has a mean Kane energy of 1 eV.", "Some polarisation reaches 1 per μm at 2.25 eV, and at 2.62 eV all of them do, a spread of 0.37 eV. The first polarisation lies along a and the last along b, 90° apart. In between, the strongest absorption falls back to 0.34 per μm, at 2.44 eV.", "Up to 9 eV, the mean ε₂, smoothed by 0.1 eV, has peaks of 0.73 at 3.4 eV and 6.5 at 7.4 eV.", "The mean index rises by 0.0811 from 656 to 486 nm, for an Abbe number of 13.7, which doesn't count, since the crystal absorbs at or near those wavelengths.", "Sunlight (AM1.5G) offers 11.5 mA/cm² above the band gap of 2.15 eV, of which a film 500 nm thick on a mirror, with no reflection at its front, absorbs 7.3 by direct transitions. With only the radiative loss of a perfect absorber with that gap, a film's efficiency would be 12.3%.", "The remaining notes are on the crystal's structure and ground state.", "The ground state's moments on plutonium are the spins alone, without the orbital moments that spin–orbit coupling brings. The real moments on plutonium, and their order, may be quite different, or they may vanish.", "The magnetic order is undecided, since the lowest states are too close to rank with confidence. The spins lie 7.1 Å or more apart and hardly couple, so they would be paramagnetic at all but the lowest temperatures.", "The gap depends on the order: in r²SCAN+rVV10 and on the same k-points, another state, with opposed spins and no net moment, has a gap that is 0.06 eV wider."]}, "run_times": {"this_property": ["HSE06 single point with band energies, 2 runs (9 atoms, 3×3×3 k-mesh, bands at 6 k-points, spin-polarised): 4.2 to 4.3 min each on 16 vCPUs (Intel Xeon).", "PBEsol+U single point, 2 runs (9 atoms, 2×2×2 k-mesh, spin-polarised): 13 to 15 s each on 4 vCPUs (Intel Xeon).", "PBEsol+U search for the lowest filling of the orbitals (9 atoms, 2×2×2 k-mesh, spin-polarised, light settings): 96 s on 4 vCPUs (Intel Xeon).", "r²SCAN+rVV10 single point with independent-particle optics, 2 runs (9 atoms, 144 k-points, spin-polarised): 50 s (1 k-point for the optics, 27 empty bands) and 3.4 min (61 empty bands, k·p interpolation between the k-points) on 16 vCPUs (Intel Xeon).", "Together these used 3.5 vCPU-hours."]}}